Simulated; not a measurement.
{"formula": "LiTl2V3F12", "space_group": "R-3m", "property": "relaxed structure and formation energy", "method": {"name": "r²SCAN+U (U = 1 eV on V)", "program": "our DFT code", "known_error": "On oxides and halides with a U in our tests, it missed measured formation enthalpies by 0.03 eV per atom and volumes by 1% on average. Its competing phases and elements may have used any of our builds. Put on one zero, their energies agreed within 0.13 meV per atom in nine of ten, but about one magnetic run in fifty ended in another state."}, "notes": ["A learned potential took the relaxation's first steps, and DFT finished it. No distortion of lower symmetry was looked for, except any that an order of spins or orbitals brings, so the crystal may be unstable against one.", "The values with spin–orbit coupling rest on a further run, with no atom moved and the spins started along c. All the others leave it out. In our tests on six compounds, our DFT code and VASP differed by 0.01 eV per atom on average in the coupling's effect on the formation energy.", "The hull is built from a list of measured and predicted phases of these elements, in the same method. Most of those were relaxed by a learned potential and then loosely by DFT, which in a few left the potential's cell as it was.", "The energies of the metals with a U, and of O₂, F₂ and Cl₂, each have a shift that is fitted to measured formation enthalpies.", "In our tests on fluorides of Cr and Co, the method favoured the metal's higher valence by about 0.2 eV per metal atom, which bears on the energy above the hull.", "A label such as F1 counts that element's sites, in the structure's order.", "The formation energy is relative to bcc Li, hcp Tl, V's fitted energy and F₂'s fitted energy.", "Our list of phases has no other structure of this formula, so none was compared.", "In our tests on five chlorides and bromides, the gap in r²SCAN with a U was up to 1.5 eV too narrow. We have tested no fluoride, whose gap may be several eV too narrow.", "r²SCAN+U can choose the wrong magnetic order, or give one to a crystal that really has none."], "caution": "Some of these results are doubtful; see the notes after them.", "structure": {"cell": {"a": 7.364, "c": 17.466}, "sites": [["Li", "3a", 0, 0, 0], ["Tl", "6c", 0, 0, 0.3475], ["V", "9d", 0.5, 0, 0.5], ["F", "18h", 0.1275, 0.8725, 0.1886], ["F", "18h", 0.1353, 0.8647, 0.9386]], "relaxed_in": "r²SCAN+U (U = 1 eV on V)", "before_relaxation": {"source": "a calculated one from the Alexandria database", "space_group": "R-3m", "cell": {"a": 7.513, "c": 17.868}, "sites": [["Li", "3a", 0, 0, 0], ["Tl", "6c", 0, 0, 0.3492], ["V", "9d", 0.5, 0, 0.5], ["F", "18h", 0.1282, 0.8718, 0.1864], ["F", "18h", 0.1379, 0.8621, 0.9388]]}}, "values": {"formation_energy_eV_per_atom": -2.932, "energy_above_hull_meV_per_atom": 23, "band_gap_eV": 1.28, "gap_is_direct": true, "least_direct_gap_eV": 1.28, "density_g_per_cm3": 4.84, "volume_Å3_per_atom": 15.19, "magnetic_order": "ferromagnetic", "kind_of_order_is_decided_in_this_method": false, "net_moment_μB_per_formula_unit": 6.0, "formation_energy_with_spin_orbit_eV_per_atom": -2.909, "band_gap_with_spin_orbit_eV": 1.28, "dimensions_of_bonding": 3, "is_polar": false, "nearest_neighbours_Å": {"V–F": 1.88, "Li–F": 2.03, "Tl–F": 2.85}, "neighbours": {"Li": "6 F at 2.03 Å [LiF₆ octahedron, angles 85 to 95°]", "Tl": "6 F (3 at 2.85 and 3 at 3.22 Å) [3 more F at 3.48 Å]", "V": "6 F (2 at 1.88 and 4 at 1.96 Å) [VF₆ octahedron]", "F1": "2 V at 1.96 Å (139° apart) and 1 Tl at 3.22 Å", "F2": "1 V at 1.88 Å, 1 Li at 2.03 Å and 1 Tl at 2.85 Å"}, "shortest_distances_of_other_pairs_Å": {"Li–V": 3.6, "V–V": 3.68, "Tl–V": 3.81}, "lowest_mixture_of_other_formulas": [{"formula": "TlVF4", "space_group": "C2/c", "share_of_atoms": 0.667, "formation_energy_eV_per_atom": -2.828, "structure_is_by_analogy": true}, {"formula": "LiVF4", "space_group": "P2_1/c", "share_of_atoms": 0.333, "formation_energy_eV_per_atom": -3.208, "structure_is_from": "the Materials Project"}], "energy_above_that_mixture_meV_per_atom": 23}, "notes_on_the_results": {"notes": ["Another state ties with parallel spins, which are shown by convention.", "Through its 6 F, Li shares corners with 6 Tl and 6 V. Through its 6 F, Tl shares faces with 3 V, and corners with 3 Li. Through its 6 F, V shares faces with 2 Tl, and corners with 2 Li and 4 V (V–F–V 139°).", "The magnetic order is undecided, since the lowest states are too close to rank with confidence.", "The gap depends on the order: in r²SCAN+U and on the same k-points, another state, with a net moment of 2.0 μB per formula unit, has a gap that is 0.27 eV wider.", "Occupations of the d shells' natural orbitals, out of 1 for each spin, with U = 1 eV on V: V, majority 0.99 × 2, 0.22, 0.18, 0.13 and minority 0.19, 0.16, 0.10, 0.08, 0.06.", "The electrons with a U may settle in several states, and this is the lowest that a search found in this cell.", "The band gap is direct, at the zone-boundary point k = (0, 0, 1.5). Both edges of the gap belong to the majority spin. Here k is in the reciprocal axes of the conventional cell."]}, "run_times": {"relaxation_and_ground_state": ["The learned potential PET-OMat, first guess at the structure, which DFT may not use (18 atoms): 9 s on 4 vCPUs (Intel Xeon).", "Our DFT code, r²SCAN+U single point, 9 runs: from 9 s (18 atoms, 3×3×3 k-mesh, light settings) to 23 s (36 atoms, 16 k-points, spin-polarised, light settings) on 4 vCPUs (Intel Xeon), summing to 2.4 min.", "Our DFT code, r²SCAN+U single point, 4 runs (36 atoms, 16 k-points, spin-polarised, light settings): 8 to 30 s each on 16 vCPUs, summing to 83 s.", "Our DFT code, r²SCAN+U search for the lowest filling of the orbitals, 2 runs (18 atoms, 2×2×2 k-mesh, spin-polarised, light settings): 14 s to 2.3 min each on 4 vCPUs (Intel Xeon).", "Our DFT code, r²SCAN+U relaxation, 5 runs (spin-polarised): from 10 s (18 atoms, 196 k-points, 2 steps) to 76 s (18 atoms, 196 k-points, 7 steps) on 16 vCPUs, summing to 2.1 min.", "Our DFT code, r²SCAN+U single point with band energies, 2 runs (18 atoms, 196 k-points, spin-polarised): 6 s (bands at 3 k-points) and 22 s (bands at 33 k-points) on 16 vCPUs.", "Our DFT code, r²SCAN+U single point with band energies (18 atoms, 3×3×3 k-mesh, bands at 11 k-points, spin-polarised): 22 s on 4 vCPUs (Intel Xeon).", "Our DFT code, r²SCAN+U+SOC single point with band energies (18 atoms, 3×3×3 k-mesh, bands at 11 k-points): 16 s on 16 vCPUs (Intel Xeon).", "Together these used 90 vCPU-minutes."]}}